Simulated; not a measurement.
{"material": "amorphous C₅₉H₄₁ at 1.643 g/cm³", "nominal_atomic_percent": {"C": 59.0, "H": 41.0}, "how_its_cells_were_made": "Learned potentials (NEPs) cooled 6 melts of about 141 atoms (starting temperature 3800 to 4000 K) at 8.8 to 530 K/ps, at the stated density. Of several coolings of each, the amorphous one of lowest energy was annealed by the learned potential PET-MAD. The amorphous ones were 5 from NEP89. VASP, in r²SCAN+rVV10 without spin, then relaxed each glass's atoms at 0 K. Springs hindered gas molecules from forming while it was hot. The density is an input. So fast a quench leaves far more dangling bonds than a real film has, and the composition may really crystallise or unmix.", "remarks": ["Some of these results are doubtful; see the notes after them."], "cells": 5, "density": {"method": "It's an input.", "g_per_cm3": 1.64}, "pressure": {"method": "The static pressure at that density, in r²SCAN+rVV10 by our DFT code.", "known_error": "It was within 1.5 GPa of VASP's in 19 films. It depends on the quench, and isn't a prediction of a deposited film's stress.", "gpa": 2.9}, "thermal_conductivity": {"method": "Calculated by the harmonic theory of Allen and Feldman, in r²SCAN+rVV10 without spin, by our plane-wave PAW DFT code. That relaxed each cell's atoms again at its volume, to 0.003 eV/Å, and found its force constants by perturbation theory, at 500 eV and the k-point (¼, ¼, ¼). They were interpolated to 4×4×4 wavevectors. The long-ranged forces of the Born charges are left out in every cell, where the filled and empty levels at that k-point, which may be a defect's, lie within 0.5 eV, and the levels there are smeared by 0.05 eV. A mode's diffusivity sums its couplings to the others by the heat flux, and we gave that sum's delta function a Gaussian's standard deviation of 2.5 meV, which is four spacings of the lower half of the modes. The modes have Bose–Einstein statistics, and the structure is frozen at every temperature. Anharmonicity, the long free paths of sound waves, any electrons' heat and a film's interfaces are left out.", "known_error": "It failed its check, and can read far too low. For 17 films of silicon nitride, silicon and carbon at room temperature, it gave a median 0.7 of the measured value, and 0.4 to 1.0 for eight in ten. It told them apart no better than one constant does. Hydrogenated silicon came out at a third of the measured value, and a bulk diamond-like carbon at under a tenth. Three carbon films read 0.8 to 1.5 at room temperature, and 0.4 to 0.9 at 100 K.", "numerical_tests": "In tests on ten networks' cells, more k-points moved the value at 300 K by 1% or less, and the Born charges' forces by up to 3%. Twice the atoms raised silicon's by 11%. VASP's force constants, with our own sum, agreed within about 1% in one cell.", "at_300_k_w_per_m_k": 0.861, "its_standard_error_over_the_cells": 0.06, "by_cell_at_300_k_w_per_m_k": {"1": 0.819, "2": 0.729, "3": 1.07, "4": 0.798, "5": 0.886}, "thermal_diffusivity_at_300_k_mm2_per_s": 0.508, "by_temperature_w_per_m_k": {"100 K": 0.313, "150 K": 0.48, "200 K": 0.628, "250 K": 0.755, "300 K": 0.861, "400 K": 1.03, "500 K": 1.14, "600 K": 1.22}}, "minimum_thermal_conductivity": {"method": "Cahill and Pohl's formula, for comparison, with the speeds of sound from Voigt's averages of VASP's r²SCAN+rVV10 elastic constants. For those a learned potential proposed how the ions follow a strain.", "known_error": "For 17 films, the value at 300 K was a median 0.75 of the measured one, and 0.55 to 1.5 for eight in ten. It told them apart no better than one constant does.", "longitudinal_and_transverse_speeds_km_per_s": [8.21, 4.58], "at_300_k_w_per_m_k": 1.7, "at_high_temperature_w_per_m_k": 2.5}, "thermodynamics": {"method": "Our harmonic sums over the same r²SCAN+rVV10 modes of our DFT code, at constant volume.", "known_error": "They weren't checked against measurements. They leave out anharmonicity, expansion, the glass transition and the configurational entropy.", "heat_capacity_j_per_g_k": {"100 K": 0.272, "150 K": 0.457, "200 K": 0.646, "250 K": 0.838, "300 K": 1.03, "400 K": 1.39, "500 K": 1.7, "600 K": 1.95}, "vibrational_entropy_at_300_k_j_per_k_and_mole_of_atoms": 6.01, "zero_point_energy_mev_per_atom": 223.0}, "vibrations": {"method": "Our sums over the same harmonic r²SCAN+rVV10 modes and Allen–Feldman diffusivities of our DFT code, with the cells pooled. A participation ratio is 1 where all atoms share a mode's energy equally.", "known_error": "They weren't checked against measurements. In four cells of various glasses, VASP's wavenumbers agreed within about 5 cm⁻¹ (root mean square). So small a cell describes the lowest band poorly, and overstates a localised mode's participation ratio.", "columns": ["per cent of the modes", "their mean diffusivity in mm²/s", "per cent of the conductivity at 300 K", "their mean participation ratio at Γ"], "by_wavenumber_per_cm": {"0 to 200": [6.5, 0.767, 30.5, 0.27], "200 to 400": [10.1, 0.565, 30.7, 0.33], "400 to 600": [9.3, 0.533, 20.1, 0.36], "600 to 800": [9.9, 0.421, 11.4, 0.32], "800 to 1000": [10.9, 0.247, 4.5, 0.24], "1000 to 1200": [10.4, 0.18, 1.8, 0.2], "1200 to 1400": [15.5, 0.114, 0.9, 0.18], "1400 to 1600": [11.0, 0.075, 0.2, 0.12], "1600 to 1800": [2.6, 0.042, 0.0, 0.05], "2800 to 3000": [1.7, 0.001, 0.0, 0.01], "3000 to 3200": [10.2, 0.004, 0.0, 0.02], "3200 to 3400": [1.7, 0.001, 0.0, 0.01]}}, "notes_on_the_results": {"remarks": ["1 of the 6 melts ended with crystallites or stacked layers, and is left out.", "The cells together hold free molecules, which a real film might lose: 1 C2H6, 1 CH4."]}, "run_times": ["r²SCAN+rVV10 relaxation, perturbation theory and Allen–Feldman sums in our DFT code, 5 runs (141 to 142 atoms): 601 to 838 s each on 16 vCPUs (AMD EPYC, Intel Xeon)."]}